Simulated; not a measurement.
{"formula": "LaCO", "space_group": "C2/m", "property": "surface energy and band edges", "of": {"face": "(0 1 0)", "termination": "LaCO, with LaCO at 2.00 Å beneath it as cut"}, "method": {"name": "r²SCAN on a slab, with HSE06 for the band edges that are marked so", "program": "dft", "known_error": "In our tests on ten faces, ionisation energies were on average 0.4 eV off in HSE06 and 0.8 in r²SCAN, and up to 1.1 and 1.7 too low (MgO), and seven faces' affinities 0.3 and 0.4 eV off on average, and up to 0.9 and 1.2; the surface energy is untested."}, "notes": ["The band edges are the crystal's own, and leave out the face's states in the gap.", "The cut breaks 7.7 La–C (2.82 Å) and 7.7 La–O (2.43 Å) bonds per nm², for the two new faces together.", "The slab is bare and stoichiometric. A learned potential (PET-OMat) chose its cut and starting positions, from which r²SCAN relaxed it, with its middle held. A reconstruction may have been missed.", "The remaining notes are on the crystal's structure and ground state.", "The gap in r²SCAN is typically 20 to 30% too narrow, by our tests."], "structure": {"cell": {"a": 7.087, "b": 4.003, "c": 7.351, "beta": 95.47}, "sites": [["La", "4i", 0.184, 0, 0.2077], ["C", "4i", 0.4594, 0, 0.5718], ["O", "4i", 0.1524, 0, 0.8794]], "relaxed_in": "r²SCAN", "starting_structure": "a calculated one from the Materials Project", "slab": {"atoms": 54, "thickness_A": 18.0, "surface_cell": {"a": 7.09, "b": 7.35, "gamma": 95.5}}}, "values": {"surface_energy_J_per_m2": 0.89, "ionisation_energy_eV": 5.04, "electron_affinity_eV": 1.65, "ionisation_energy_hse06_eV": 5.66, "electron_affinity_hse06_eV": 1.24, "gap_at_face_eV": 3.01, "filled_surface_states_above_valence_top_eV": 0.38, "tensile_surface_stress_averaged_over_directions_N_per_m": 0.0, "outer_atoms_move_out_from_slab_middle_A": {"O": -0.15, "La": -0.16, "C": 0.04}}, "ground_state": {"method": "r²SCAN", "program": "dft", "energy_above_hull_meV_per_atom": 34, "magnetic_order": "none"}, "run_times": {"this_property": ["The learned potential PET-OMat, first guess at the structure, which DFT may not use (6 atoms): 13 s on 4 vCPUs (AMD EPYC).", "The learned potential PET-OMat, screening and relaxations of candidate slabs, 4 runs (at most 128 atoms): from 27 s (1 face) to 2.1 min (14 faces) on 16 vCPUs (Intel Xeon), summing to 3.8 min.", "r²SCAN relaxation in a fixed cell, 5 runs (cell with vacuum): from 10 s (18 atoms, 16 k-points, 2 steps) to 30 s (36 atoms, 9 k-points, 6 steps) on 16 vCPUs (AMD EPYC), summing to 1.8 min.", "r²SCAN relaxation in a fixed cell (12 atoms, 16 k-points, cell with vacuum, 7 steps): 17 s on 4 vCPUs (AMD EPYC).", "r²SCAN single point, 3 runs (cell with vacuum): from 12 s (30 atoms, 15 k-points) to 24 s (54 atoms, 9 k-points) on 16 vCPUs (AMD EPYC), summing to 54 s.", "r²SCAN single point, 9 runs: from 6 s (6 atoms, 100 k-points) to 39 s (36 atoms, 9 k-points, cell with vacuum) on 4 vCPUs (AMD EPYC), summing to 2.5 min.", "r²SCAN single point with band energies, 3 runs (cell with vacuum): from 12 s (18 atoms, 25 k-points, bands at 34 k-points) to 42 s (54 atoms, 9 k-points, bands at 20 k-points) on 16 vCPUs (AMD EPYC), summing to 91 s.", "r²SCAN single point with band energies, 2 runs (6 atoms, bands at 1 k-point): 5 s (50 k-points) and 7 s (75 k-points) on 4 vCPUs (AMD EPYC).", "HSE06 single point with band energies (6 atoms, 50 k-points, bands at 3 k-points): 10 s on 16 vCPUs (AMD EPYC).", "HSE06 single point, 3 runs (cell with vacuum): from 45 s (12 atoms, 9 k-points) to 8.5 min (36 atoms, 4 k-points) on 16 vCPUs (AMD EPYC), summing to 17 min.", "Together these used 6.9 vCPU-hours.", "These runs were for 3 cuts of its faces together."]}}